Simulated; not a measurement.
{"property": "formation energy and charge levels of a defect in a 2D semiconductor or insulator", "host": "monolayer PdSe₂ (pentagonal)", "formula": "PdSe2", "defect": "Y on a site of Se", "symbol": "Y_Se", "series": ["Atoms on a site of Se, in monolayer PdSe₂, with what is put in changing", "Monolayers with Y on the site of an anion, with the host changing"], "method": "Plane-wave PAW DFT in our DFT code, on a free-standing monolayer that repeats only in its plane, with no symmetry and no vibrations. r²SCAN+rVV10 made 84 rough relaxations in a cell of 48 sites at one k-point, from different sites, remade bonds, random moves and net spins, and from the lowest neutral shapes among 120 relaxations in a learned potential. The search had no starts from the learned potential PET-MAD. In 3,051 other cases its starts gave a neutral form over 0.1 eV (4% of a typical gap) below the other first starts' in 1.0%, and such a form of another defect in 2.4%. That test covered only neutral states. r²SCAN+rVV10 relaxed the lowest few at each charge in the main cell of 72 sites at Γ, and HSE06, which has no dispersion here, relaxed the lowest few of those, and each charge's shape at the next. r²SCAN+rVV10 also tried HSE06's lowest. rev-vdW-DF2 relaxed only r²SCAN+rVV10's lowest, or failing that HSE06's. Each of these three functionals has its own lattice, which is held. Forces were brought under 0.025 eV/Å. The charges from −2 to +2 were tried. The screened hybrid is a single point on HSE06's structure. It is r²SCAN with a share of exact exchange that follows the sheet's calculated screening, from 7% at short range to 100% at long range. Spin–orbit coupling is only in the values that name it, which are single points with any moment along the normal. Each listed charge's lowest state in the main cell was tested by our DFT code's search for lower electronic states. A charged cell is corrected to a lone defect by our own form of the dielectric-slab correction (after Komsa and others, Phys. Rev. X 4, 031044), with r²SCAN+rVV10's static polarisabilities and the far atoms' potentials.", "lab_check_and_known_error": "This kind missed its lab check for levels, sites and ionisation energies, and passed it for the type of doping. The levels were measured by tunnelling in Mo and W dichalcogenides on substrates, while these sheets are free, and are themselves uncertain by 0.1 to 0.35 eV. With spin–orbit shifts added, HSE06's one-electron levels missed 21 measured depths by 0.30 eV on average (14% of the gap, against a mark of 10%), mostly by being shallower, and ordered 87% of clearly different pairs rightly. Its charge transition levels missed 12 by 0.29 eV (15%), the screened hybrid's by 0.27 (14%), and both ordered only 55% rightly. HSE06 had the measured type of doping in 24 of 26 cases, and the site, shape or spin in 10 of 14, some of them measured on thicker crystals, and two hosts' ionisation energies missed by 3% on average. Before doubtful measurements were set aside those were 25 of 29, 10 of 15 and, for three hosts, 6%. No formation energy was checked against a measurement. In r²SCAN+rVV10, and mostly in Mo and W dichalcogenides, a cell about twice as large moved formation energies and levels by 0.02 eV on average (under 1% of the mean energy or gap), though a shallow carrier's can move by 0.2. In that functional VASP repeated 49 formation energies to 0.02 eV on average (0.7% of their mean size), and 99 levels to under 0.01 eV (0.3% of the gap). In 59 cases from across this kind, a search with three times the starts found an HSE06 state that was over 0.1 eV lower (4% of a typical gap) at 10 of 195 charges, by up to 0.85 eV, though at none in a Mo or W dichalcogenide.", "definitions": "A defect counts as named while its guests stay near their sites and no other atom leaves its own by most of a bond. Other defects of the same atoms, such as swaps, weren't searched in full. Charge transition levels are thermodynamic, between the lowest shapes and spins found at each charge, and include the weakly screened energy of charging a sheet in vacuum. Of the band gaps, only the screened hybrid's and G₀W₀'s have that energy too, so a level just beyond another method's edge (a negative depth) can be inside a free sheet's gap. The screened hybrid's depths can be a few tenths of an eV too large, as its gap is mostly wider than G₀W₀'s and lacks spin–orbit coupling. A substrate or a dielectric would narrow the gap, and make donors and acceptors shallower. A carrier spreads over the cell if its mean weight on the outer half of the atoms is over 60% of that on all. A charge that is only such a carrier isn't counted, and a method that doesn't hold a charge has no value for its levels. A defect that is positive at mid-gap acts as a donor, and one that is negative as an acceptor, while a neutral one may still be a deep trap. There two charges are given where a level lies within 0.1 eV, and a neutral defect's spread carrier counts as given up. The screening length is 2π times the in-plane polarisability. One-electron levels are Kohn–Sham eigenvalues above that method's valence band, aligned by the far atoms with no charge correction. They're among the ten bands on either side of the last filled one, less those that spread over the cell. Without spin or spin–orbit coupling each holds two electrons. HSE06's solid reservoirs have r²SCAN+rVV10's cells, which are scaled to its own minimum unless they hold layers, chains or molecules. In a limit that is rich in one of the host's elements, the monolayer sets the other's, and no further compound is considered. A method in which the monolayer is unstable against its elements has no such limits. Heights count from the bent sheet, and nearest atoms are in Å from the defect's middle, with z along the normal. Moments are Hirshfeld's. A small v is a vacancy.", "notes": ["HSE06 suits metals poorly, so its formation energies that rest on metallic Pd are less sure, though the levels don't rest on that. In HSE06, r²SCAN+rVV10 and rev-vdW-DF2 that metal has a cohesion of about 3.0, 4.4 and 4.0 eV an atom.", "Y_Se(-1) bends or strains the whole cell, so its energy depends on the cell's size.", "In r²SCAN+rVV10 the level to the charge +2 lies well inside the valence band, and isn't listed.", "In r²SCAN+rVV10 the level to the charge -2 lies well inside the conduction band, and isn't listed."], "host_values": {"lattice_constants_Å": {"HSE06": [5.681, 5.846], "r²SCAN+rVV10": [5.642, 5.846], "rev-vdW-DF2": [5.678, 5.882]}, "bonds_in_HSE06_Å": {"Se–Se": [2.37], "Pd–Se": [2.43, 2.44]}, "band_gap_eV": {"HSE06": 2.21, "screened hybrid": 2.8, "r²SCAN+rVV10": 1.61, "rev-vdW-DF2": 1.39, "r²SCAN+rVV10 with spin–orbit coupling": 1.6, "G₀W₀ from r²SCAN, on HSE06's structure": 2.54}, "valence_band_from_the_vacuum_eV": {"HSE06": -5.97, "screened hybrid": -6.3, "r²SCAN+rVV10": -5.61, "rev-vdW-DF2": -5.6, "r²SCAN+rVV10 with spin–orbit coupling": -5.61}, "static_screening_length_in_r²SCAN+rVV10_Å": 28.5, "formation_energy_eV_per_formula_unit": {"HSE06": -1.3, "r²SCAN+rVV10": -0.51, "rev-vdW-DF2": -0.38}}, "formation_energy_when_neutral_eV": {"caution": "Some of these results are doubtful; see the notes after them.", "from hcp Y and solid Se (P3_121)": {"HSE06": 0.11, "r²SCAN+rVV10": -0.09, "rev-vdW-DF2": -0.13}, "on the two limits": "They are lower bounds, since a guest's own compounds with the host's elements may form first, which can raise them by several eV.", "Se-rich, with Y from hcp Y": {"HSE06": 0.11, "r²SCAN+rVV10": -0.09, "rev-vdW-DF2": -0.13}, "Pd-rich, with Y from hcp Y": {"HSE06": -0.54, "r²SCAN+rVV10": -0.34, "rev-vdW-DF2": -0.32}, "notes_on_the_results": {"caution": ["The defect bends or strains the whole cell, so its energies depend on the cell's size, and a substrate would change them."]}}, "charge_with_the_Fermi_level_at_mid_gap": {"HSE06": "0", "screened hybrid": "0", "r²SCAN+rVV10": "0", "rev-vdW-DF2": "0"}, "charges_stable_within_the_gap": {"HSE06": [1, 0, -1], "screened hybrid": [1, 0, -1]}, "charge_transition_levels": [{"transition": "(+1/0)", "from_the_vacuum_eV": {"HSE06": -5.63, "screened hybrid": -5.63, "r²SCAN+rVV10": -5.46, "rev-vdW-DF2": -5.49, "r²SCAN+rVV10 with spin–orbit coupling": -5.45}, "above_the_valence_band_eV": {"HSE06": 0.34, "screened hybrid": 0.66, "r²SCAN+rVV10": 0.15, "rev-vdW-DF2": 0.11, "r²SCAN+rVV10 with spin–orbit coupling": 0.15}, "below_the_conduction_band_eV": {"HSE06": 1.87, "screened hybrid": 2.14, "r²SCAN+rVV10": 1.46, "rev-vdW-DF2": 1.28, "r²SCAN+rVV10 with spin–orbit coupling": 1.45}}, {"transition": "(0/-1)", "from_the_vacuum_eV": {"HSE06": -4.77, "screened hybrid": -4.79, "r²SCAN+rVV10": -4.69, "rev-vdW-DF2": -4.74, "r²SCAN+rVV10 with spin–orbit coupling": -4.68}, "above_the_valence_band_eV": {"HSE06": 1.21, "screened hybrid": 1.51, "r²SCAN+rVV10": 0.93, "rev-vdW-DF2": 0.86, "r²SCAN+rVV10 with spin–orbit coupling": 0.92}, "below_the_conduction_band_eV": {"HSE06": 1.0, "screened hybrid": 1.29, "r²SCAN+rVV10": 0.68, "rev-vdW-DF2": 0.53, "r²SCAN+rVV10 with spin–orbit coupling": 0.68}}], "agreement_of_the_methods": "HSE06, r²SCAN+rVV10 and rev-vdW-DF2 all put the formation energy from the elements within 0.15 eV of zero. HSE06, screened hybrid, r²SCAN+rVV10 and rev-vdW-DF2 agree on its charge at mid-gap. From the vacuum, the 4 functionals' (+1/0) levels span 0.17 eV, or 8% of HSE06's gap. From the vacuum, the 4 functionals' (0/-1) levels span 0.10 eV, or 5% of HSE06's gap.", "states": [{"charge": 1, "method": "HSE06", "net_spin_μB": 0, "structure": "One Y lies 0.18 Å outwards and 1.00 Å sideways from a site of Se, with 3 Se at 2.60, 3.03 and 3.11 Å and 4 Pd at 2.76, 2.88, 2.98 and 3.19 Å. Around a taken site of Se, Pd–Pd has closed from 4.08 to 3.37 Å. The sheet bends by 0.4 Å across the cell.", "Bader_charges_e": ["Y +1.80"], "one_electron_levels_in_the_gap_eV": {"HSE06": ["0.07: filled, 60% on Se, 33% on Pd, 7% on Y", "1.27: empty, 47% on Se, 46% on Pd, 6% on Y", "1.71: empty, 63% on Se, 25% on Pd, 13% on Y", "1.93: empty, 57% on Se, 40% on Pd", "2.08: empty, 59% on Se, 35% on Pd, 6% on Y"], "r²SCAN+rVV10 with spin–orbit coupling": ["0.81 (×2): empty", "1.09 (×2): empty", "1.33 (×2): empty", "1.48 (×2): empty"]}, "charge_correction_eV": 0.73, "nearest_atoms": ["Y 0.00 0.00 0.61", "Pd 0.52 -2.60 -0.18", "Pd 2.84 -0.16 -0.30", "Se -0.66 1.05 -1.68", "Pd -2.68 0.22 -0.45", "Se 2.18 2.10 0.54", "Se -1.80 -2.01 -0.93", "Pd 0.07 3.03 -0.37", "Se 2.61 -3.47 0.69"], "next_states_found": [{"higher_by_eV": {"HSE06": 0.17}, "net_spin_μB": 2, "structure": "One Y lies 0.06 Å inwards and 0.58 Å sideways from a site of Se, with 3 Se at 2.60, 3.21 and 3.28 Å and 4 Pd at 2.73, 2.83, 3.07 and 3.40 Å. The sheet bends by 0.5 Å across the cell."}]}, {"charge": 0, "method": "HSE06", "net_spin_μB": 1, "structure": "One Y lies 0.05 Å inwards and 0.42 Å sideways from a site of Se, with 4 Pd at 2.60, 2.85, 3.18 and 3.57 Å and 4 Se at 2.63, 3.25 (×2) and 3.51 Å. The sheet bends by 0.6 Å across the cell.", "largest_moments_μB": ["Pd 0.29", "Se 0.25", "Y 0.17"], "Bader_charges_e": ["Y +1.78"], "one_electron_levels_in_the_gap_eV": {"HSE06": ["0.06: up, filled, 64% on Se, 31% on Pd, 6% on Y", "0.36: up, filled, 57% on Se, 32% on Pd, 11% on Y", "2.10: up, empty, 58% on Se, 34% on Pd, 8% on Y", "0.41: down, filled, 56% on Se, 32% on Pd, 11% on Y", "1.08: down, empty, 46% on Se, 41% on Pd, 13% on Y", "2.12: down, empty, 58% on Se, 35% on Pd, 7% on Y"], "r²SCAN+rVV10 with spin–orbit coupling": ["0.08: filled", "0.25: filled", "0.30: filled", "0.59: empty", "1.44 (×2): empty"]}, "nearest_atoms": ["Y 0.00 0.00 0.16", "Pd -0.22 -2.43 -0.74", "Se -1.07 1.48 -1.74", "Pd 2.68 0.55 -0.62", "Se 1.88 2.65 0.28", "Pd -3.05 0.62 -0.50", "Se 1.95 -2.92 0.24", "Se -2.43 -1.60 -1.31", "Pd -0.29 3.49 -0.51"]}, {"charge": -1, "method": "HSE06", "net_spin_μB": 0, "structure": "One Y lies 0.22 Å inwards and 0.23 Å sideways from a site of Se, with 4 Pd at 2.63, 2.68, 3.35 and 3.59 Å and 5 Se at 2.66, 3.23, 3.34, 3.43 and 3.62 Å. The sheet bends by 0.6 Å across the cell.", "Bader_charges_e": ["Y +1.81"], "one_electron_levels_in_the_gap_eV": {"HSE06": ["0.09: filled, 68% on Se, 32% on Pd", "0.49: filled, 57% on Se, 33% on Pd, 10% on Y", "0.59: filled, 53% on Se, 36% on Pd, 11% on Y"], "r²SCAN+rVV10 with spin–orbit coupling": ["0.08 (×2): filled", "0.39 (×2): filled", "0.48 (×2): filled"]}, "charge_correction_eV": 0.61, "nearest_atoms": ["Y 0.00 0.00 0.00", "Pd -0.45 -2.49 -0.72", "Se -1.28 1.54 -1.76", "Pd 2.56 0.65 -0.44", "Se 1.69 2.73 0.37", "Se 1.69 -2.96 0.34", "Se -2.60 -1.58 -1.38", "Pd -3.25 0.63 -0.57", "Pd -0.48 3.53 -0.50", "Se 3.05 -1.62 -1.07"]}], "run_times": ["r²SCAN+rVV10 single point in our DFT code (48 atoms): 26 s on 4 vCPUs (AMD EPYC).", "r²SCAN+rVV10 rough relaxations of the search, up to eight in turn, in our DFT code, 20 runs (48 atoms): 81 to 3,370 s each on 4 vCPUs (AMD EPYC 9755).", "relaxations with a learned potential, and not DFT (48 atoms): 9 s on one shared H100.", "r²SCAN+rVV10 single point in our DFT code, 5 runs (72 atoms): 30 to 135 s each on 16 vCPUs (AMD EPYC, AMD EPYC 9755).", "r²SCAN+rVV10 relaxation in our DFT code, 7 runs (72 atoms): 178 to 392 s each on 16 vCPUs (AMD EPYC 9755).", "HSE06 single point in our DFT code (72 atoms): 16 s on one H200.", "HSE06 relaxation in our DFT code, 9 runs (72 atoms): 14 to 27 s each on one H100.", "HSE06 search for a lower electronic state in our DFT code, 3 runs (72 atoms): 36 to 40 s each on one H100.", "r²SCAN+rVV10 search for a lower electronic state in our DFT code, 3 runs (72 atoms): 295 to 584 s each on 16 vCPUs (AMD EPYC 9755).", "screened hybrid single point in our DFT code (72 atoms): 26 s on one H200.", "screened hybrid single point with a search for a lower electronic state in our DFT code, 3 runs (72 atoms): 38 to 72 s each on one H100.", "rev-vdW-DF2 single point in our DFT code (72 atoms): 23 s on 16 vCPUs (AMD EPYC).", "rev-vdW-DF2 relaxation with a search for a lower electronic state in our DFT code, 3 runs (72 atoms): 121 to 342 s each on 16 vCPUs (AMD EPYC 9755, Intel Xeon 6975P-C).", "r²SCAN+rVV10 spin–orbit single point in our DFT code (72 atoms): 11 s on one H200.", "r²SCAN+rVV10 spin–orbit single point with a search for a lower electronic state in our DFT code, 3 runs (72 atoms): 18 to 29 s each on one H100."]}